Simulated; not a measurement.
{"formula": "Zr2Ir3Al9", "space_group": "Cmcm", "property": "electric field gradients and quadrupole couplings", "method": {"name": "r²SCAN", "program": "dft", "known_error": "These runs use's own PAW data, which differ from the ground state's."}, "notes": ["The gradients are for atoms at rest. Vzz is the tensor's principal value of largest size. A coupling is the size of eQVzz/h, for the isotope's tabulated quadrupole moment Q (Stone, IAEA, INDC(NDS)-0833, 2021). A site's number counts its element's sites in the structure's order.", "Spin–orbit coupling is left out, which can move the gradients at and beside Ir. In our tests it moved some heavy elements' by next to nothing, and Bi's in Bi₂Se₃ by over half."], "caution": "Some of these results are doubtful; see the notes after them.", "structure": {"cell": {"a": 12.867, "b": 7.463, "c": 9.191}, "sites": [["Zr", "8g", 0.1609, 0.1675, 0.25], ["Ir", "4a", 0, 0, 0], ["Ir", "8e", 0.3272, 0, 0], ["Al", "4c", 0, 0.8751, 0.25], ["Al", "8f", 0, 0.3323, 0.0553], ["Al", "8g", 0.107, 0.5541, 0.25], ["Al", "16h", 0.1681, 0.1666, 0.5757]], "relaxed_in": "r²SCAN", "starting_structure": "a guess, made by putting other elements into another crystal's structure, and relaxing or resizing it with learned potentials"}, "values": {"sites": {"Zr": {"Vzz_1e21_V_per_m2": -2.14, "asymmetry": 0.19, "isotope": "91Zr", "quadrupole_coupling_size_MHz": 9.09, "highest_NQR_line_MHz": 2.71}, "Ir1": {"Vzz_1e21_V_per_m2": -11.8, "asymmetry": 0.19, "Vzz_axis": "at 48° to its shortest bond (to Al)", "isotope": "191Ir", "quadrupole_coupling_size_MHz": 233, "highest_NQR_line_MHz": 117}, "Ir2": {"Vzz_1e21_V_per_m2": 7.34, "asymmetry": 0.93, "Vzz_axis": "at 46° to its shortest bond (to Al)", "isotope": "191Ir", "quadrupole_coupling_size_MHz": 145, "highest_NQR_line_MHz": 82.2}, "Al1": {"Vzz_1e21_V_per_m2": -2.46, "asymmetry": 0.49, "isotope": "27Al", "quadrupole_coupling_size_MHz": 8.72, "highest_NQR_line_MHz": 2.51}, "Al2": {"Vzz_1e21_V_per_m2": 3.86, "asymmetry": 0.12, "isotope": "27Al", "quadrupole_coupling_size_MHz": 13.7, "highest_NQR_line_MHz": 4.09}, "Al3": {"Vzz_1e21_V_per_m2": -2.75, "asymmetry": 0.54, "isotope": "27Al", "quadrupole_coupling_size_MHz": 9.74, "highest_NQR_line_MHz": 2.78}, "Al4": {"Vzz_1e21_V_per_m2": 1.97, "asymmetry": 0.11, "isotope": "27Al", "quadrupole_coupling_size_MHz": 6.99, "highest_NQR_line_MHz": 2.09}}}, "ground_state": {"method": "r²SCAN", "program": "dft", "energy_above_hull_meV_per_atom": 0, "magnetic_order": "none"}, "notes_on_the_results": {"notes": ["By Löwdin's projections in the DFT code, Ir1's d orbitals hold 8.18 electrons, and dxy + dx²−y² − (dxz + dyz)/2 − dz² is −0.02, with z along the axis of Vzz; Ir2's d orbitals hold 8.19 electrons, and dxy + dx²−y² − (dxz + dyz)/2 − dz² is +0.01, with z along the axis of Vzz. These counts move charge from anions to cations, so they compare only between sites with like neighbours, and to about 0.03 electron. A positive imbalance makes Vzz more positive, but uneven p orbitals, which aren't counted, often outweigh it.", "The gradient at Ir1 and Ir2 is less sure than the known error says.", "At Zr, Al1, Al2, Al3 and Al4, a coarser mesh of k-points may change the gradient by up to a quarter, or by 0.04 × 10²¹ V/m² where it is small.", "Where the asymmetry is near 1, Vzz's sign and axis say little."]}, "run_times": {"this_property": ["r²SCAN single point with electric field gradients (28 atoms, 240 k-points): 99 s on 4 vCPUs (Intel Xeon).", "r²SCAN single point with electric field gradients on a coarser k-mesh as a check (28 atoms, 144 k-points): 30 s on 4 vCPUs (Intel Xeon).", "r²SCAN single point (28 atoms, 192 k-points): 28 s on 16 vCPUs (AMD EPYC).", "Together these used 16 vCPU-minutes."]}}